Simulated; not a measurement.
{"formula": "SmNiP", "space_group": "P6_3/mmc", "property": "optical response and colour of a metal", "method": {"name": "r²SCAN", "program": "our DFT code", "known_error": "In our tests on 21 metals, its reflectance near 633 nm missed the measured one by 4 percentage points in the median, but by 19 to 28 in copper, TiN and AuAl₂, and in an earlier test by 38 in VN."}, "notes": ["The spectrum is that of independent particles, without local fields or spin–orbit coupling. The free electrons' damping isn't calculated, but taken as 0.1 eV. The transitions between bands are smeared by 0.1 eV, and their lifetimes, which would smooth peaks and dips, are left out.", "A reflectance is a flat surface's at normal incidence, and the colour is that of its mirror reflection in daylight. They and ε are means over polarisations. The film is free-standing and has that mean ε, and the sunlight is AM1.5G. The sphere is far smaller than the wavelength, and a value for a range is a mean over photon energy. The dip is the lowest clear local minimum from 390 to 750 nm, and its place is only rough.", "The 4f electrons of Sm are held in the core, so every transition from or to them is missing.", "The lowest plasmon is taken as the first energy at which ε₁ rises through zero with an ε₂ under 2, or under 5 if that zero is sharp. The strongest peak of energy loss can lie far higher. Over 8 eV ε₁ often grazes zero, so the plasmon can be many eV wide, and another zero could have counted. Its energy hasn't been tested against measurement.", "The remaining notes are on the crystal's structure and ground state.", "Sm is calculated as trivalent, with its 4f electrons held in the core, so their moment and levels are left out. Its PAW file is pslibrary's, regenerated with an added f projector that was set by agreement with VASP."], "values": {"unscreened_plasma_energy_of_free_electrons_eV": 3.31, "least_unscreened_plasma_energy_over_polarisations_eV": 2.44, "polarisation_of_plasmon_and_onset": "across c", "lowest_plasmon_eV": 16.51, "interband_onset_eV": null, "reflectance_percent": {"450 nm": 29, "550 nm": 33, "633 nm": 46, "650 nm": 49}, "permittivity_at_633_nm": {"ε1": 0.43, "ε2": 11}, "dip_in_reflectance": {"wavelength_nm": 430, "reflectance_percent": 28}, "interband_ε2": {"0.5 eV": 19, "0.75 eV": 21, "1 eV": 19, "1.25 eV": 18, "1.5 eV": 18, "2 eV": 11, "3 eV": 6.4, "5 eV": 8.5}, "colour_CIELAB": {"L*": 66, "a*": 6, "b*": 8, "C*": 10}, "sunlight_absorbed_by_an_opaque_piece_percent": 54, "daylight_through_a_10_nm_film_percent": 45, "width_of_hyperbolic_range_eV": 0.05, "absorption_of_a_small_sphere_in_water_um2_per_um3": {"400 to 700 nm": 20, "700 to 1350 nm": 6.9}, "mean_interband_ε2_from_800_to_2500_nm": 19}, "structure": {"cell": {"a": 3.916, "c": 15.95}, "sites": [["Sm", "2a", 0, 0, 0], ["Sm", "2b", 0, 0, 0.25], ["Ni", "4f", "1/3", "2/3", 0.1261], ["P", "4f", "1/3", "2/3", 0.6243]], "relaxed_in": "r²SCAN", "starting_structure": "a calculated one from the Materials Project"}, "ground_state": {"method": "r²SCAN", "program": "our DFT code", "energy_above_hull_meV_per_atom": 7, "magnetic_order_without_4f_moments": "none"}, "notes_on_the_results": {"notes": ["The free electrons' plasma energy is 3.31 eV (3.7 across c and 2.4 along c). The plasmon is given for light polarised across c, where the crystal conducts best. That polarisation's ε₁ first rises through zero at 1.12 eV, but with an ε₂ of 19 that is too damped to count as a plasmon. The lowest zero that is sharp, or has little loss, is the plasmon at 16.51 eV.", "Up to 8 eV, the mean ε₂ of the transitions between bands has a local peak of 10 at 4.2 eV. For light polarised across c, the ε₂ of the transitions between bands is already over 1 at 0.3 eV, the lowest energy that is looked at, so no onset is given. A clear window, in which it stays under 1 just above the plasmon, is looked for only where the plasmon lies under 5 eV.", "At 633 nm, by axis, ε is −2.0 + 6.4i across c and 5.3 + 21i along c. Depending on the polarisation, it reflects 43% across c and 51% along c, a contrast of 8 points.", "Between 0.5 and 5 eV, a small sphere of it in water absorbs with its most prominent peak at 1.99 eV, where its cross-section for each volume is 24 μm² per μm³ and ε is −1.4 + 6.1i for the polarisation that absorbs most. By 5 eV that cross-section has risen further, to 44. The sphere's plasmon needs ε₁ near −3.5 and a small ε₂.", "From 0.53 eV to 0.58 eV the crystal is hyperbolic: ε₁ is negative for one polarisation and positive for another, and in both larger in size than ε₂. The loss matters least at 0.55 eV, where ε is −35 + 31i across c and 14 + 12i along c. Its lower end is set by the positive ε₁, and just beyond it ε is 9.7 + 9.8i along c. Its upper end is set by the negative ε₁, and just beyond it ε is −27 + 27i across c.", "The remaining notes are on the crystal's structure and ground state.", "The crystal lies 7 meV per atom above another structure of this formula, in space group P6_3/mmc too but with its atoms arranged differently."]}, "run_times": {"this_property": ["Our DFT code, r²SCAN single point with independent-particle optics (12 atoms, 363 k-points, 103 empty bands): 31 min on 4 vCPUs (AMD EPYC)."]}}